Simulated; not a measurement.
{"formula": "CuGaS2", "space_group": "I-42d", "property": "the elastic constants, and the bulk, shear and Young's moduli", "method": {"name": "small strains, starting from the crystal as relaxed in PBEsol", "program": "our DFT code", "run_in": "PBEsol", "as_run": ["Our DFT code strained the relaxed crystal, in PBEsol."], "in_general": "The cell is strained slightly along each independent direction, its atoms are relaxed, and the elastic constants are read from the stresses, in the ground state's own method and magnetic order. The moduli are Hill's means for a dense polycrystal at 0 K. They say how a perfect crystal gives at first, and nothing of when it yields or breaks. Our DFT code, VASP or ABINIT gives the forces and stresses, and our own scripts fit the constants to them. Outside our DFT code they also relax the atoms, and they correct VASP's stress for its cutoff."}, "notes": ["Our DFT code strained the relaxed crystal, in PBEsol."], "structure": {"cell": {"a": 5.28, "c": 10.483}, "sites": [["Cu", "4a", 0, 0, 0], ["Ga", "4b", 0, 0, 0.5], ["S", "8d", 0.2454, 0.25, 0.125]], "relaxed_in": "PBEsol", "starting_structure": "a measured one from the Crystallography Open Database"}, "values": {"bulk_modulus_in_GPa": 88, "shear_modulus_in_GPa": 38, "Young's_modulus_in_GPa": 100}, "notes_on_the_results": {"notes": ["Elastic constants in GPa (atoms relaxed under strains of about 1%, x along a and y in the plane of a and b): C₁₁ = 119, C₁₂ = 71.7, C₁₃ = 72.5, C₃₃ = 120, C₄₄ = 52.7, C₆₆ = 53.3.", "A polycrystal, by Hill's mean: bulk modulus 88.0 GPa, shear modulus 38.3 GPa, Young's modulus 100 GPa, Poisson's ratio 0.31."]}, "run_times": {"this_calculation": ["Our DFT code, PBEsol relaxation in a fixed cell for the elastic constants, 4 runs (8 atoms, 392 k-points, 5 steps): 13 to 29 s each on 16 vCPUs, summing to 84 s."]}}